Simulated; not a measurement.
{"material": "Cr(110) on WO₂(100) (tugarinovite structure)", "family": "metal films on metallic oxides", "design": {"metal": "Cr(110)", "substrate": "WO2(100)"}, "interface": "Cr(110) on WO₂(100) (tugarinovite structure)", "metal_structure": "bcc", "model": "A clean film on a clean face, at 0 K. It is strained to a common cell with at least six of its atoms to a layer, and never to a smaller one or a multiple of that, even where the two lattices match, so it usually meets the face at many different sites. The work of adhesion is the work to part them, or twice the metal's surface energy if that is less. The contact angle follows from it by the Young–Dupré equation.", "method": "r²SCAN+rVV10 with PAW at 450 eV, in our DFT code. The learned potential PET-MAD searched for the face's reconstruction and the film's placing, and DFT relaxed the lowest that it found, with the ceramic's lower half held and the film's outer layers rigid. There is no dipole correction. Each material's crystal and surface energy, and an insulator's band edges, were calculated once beforehand, and aren't among this design's timed runs.", "check_against_measurements": {"summary": "No measurement of wetting was found for these crystals, so the values are unchecked. On insulating oxides and halides, the same method's changes were 0.73 J/m² off, against 0.84 for predicting none.", "properties": {}}, "known_limit": "There is no Hubbard U, and no spin unless the metal is a magnet, so the oxide's metal ions at the cut face may be poorly described.", "warnings": ["This method makes chromium far too magnetic, with 2.4 to 2.8 μB inside test films and a lattice constant of 2.945 Å in our DFT code, and 2.7 μB and 2.950 Å for the crystal in VASP, against a measured 0.62 μB and 2.884 Å (as quoted by Harris-Lee et al. 2021, arXiv:2103.02532). Held nonmagnetic, in cells of other strains, its surface energy was a quarter higher, and its work to part about 0.1 J/m² higher on three oxides and 1.0 higher on one nitride. So its values needn't be real chromium's.", "The pair was screened for reactions by a potential with no spin, which can miss this metal's."], "work_of_adhesion_J_per_m2": 2.84, "work_to_part_J_per_m2": 2.84, "work_to_part_before_sides_relax_J_per_m2": 3.83, "work_to_part_by_PET_MAD_J_per_m2": 2.94, "given_back_as_sides_relax_J_per_m2": {"film": 0.12, "ceramic": 0.87}, "contact_angle_degrees": 95, "metal_surface_energy_J_per_m2": 3.13, "ceramic_surface_energy_mean_of_both_faces_J_per_m2": 1.91, "first_layer_above_highest_ceramic_atom_angstrom": 1.47, "first_layer_to_nearest_ceramic_atom": {"Cr–O": {"least_angstrom": 1.92, "mean_angstrom": 2.23, "film_atoms": 14, "film_atoms_near_the_least": 12, "near_means_within_angstrom": 0.35}, "Cr–W": {"least_angstrom": 2.64, "mean_angstrom": 2.86, "film_atoms": 14, "film_atoms_near_the_least": 10, "near_means_within_angstrom": 0.35}}, "in_the_top_angstrom_of_a_cell_of_the_bare_face": "2 O and 2 W", "area_angstrom2": 83.2, "film_principal_strains": [0.0399, -0.0685], "angle_as_laid_between_film_shortest_in_plane_bond_and_face_shortest_repeat_degrees": 0.0, "k_mesh": [5, 2, 1], "crystals": ["WO₂ is indexed in P21/c, with a = 5.550 Å, b = 4.898 Å, c = 5.660 Å, β = 120.7°, as DFT relaxed it. It started from the Crystallography Open Database's entry 1548686, which PET-MAD relaxed first."], "structure_relaxed_by_PET_MAD": {"cell_angstrom": [[4.898, 0.0, 0.0], [0.0, 16.98, 0.0], [0.0, 0.0, 27.041]], "elements": ["O", "O", "O", "O", "O", "O", "W", "W", "W", "W", "W", "W", "O", "O", "O", "O", "O", "O", "O", "O", "O", "O", "O", "O", "W", "W", "W", "W", "W", "W", "O", "O", "O", "O", "O", "O", "O", "O", "O", "O", "O", "O", "W", "W", "W", "W", "W", "W", "O", "O", "O", "O", "O", "O", "O", "O", "O", "O", "O", "O", "W", "W", "W", "W", "W", "W", "O", "O", "O", "O", "O", "O", "Cr", "Cr", "Cr", "Cr", "Cr", "Cr", "Cr", "Cr", "Cr", "Cr", "Cr", "Cr", "Cr", "Cr", "Cr", "Cr", "Cr", "Cr", "Cr", "Cr", "Cr", "Cr", "Cr", "Cr", "Cr", "Cr", "Cr", "Cr", "Cr", "Cr", "Cr", "Cr", "Cr", "Cr", "Cr", "Cr", "Cr", "Cr", "Cr", "Cr", "Cr", "Cr", "Cr", "Cr", "Cr", "Cr", "Cr", "Cr", "Cr", "Cr", "Cr", "Cr", "Cr", "Cr", "Cr", "Cr"], "positions_angstrom": [[3.564, 4.989, 5.501], [3.564, 10.649, 5.501], [3.564, 16.309, 5.501], [3.782, 2.159, 5.5], [3.782, 7.819, 5.5], [3.782, 13.479, 5.5], [4.753, 0.552, 6.256], [4.753, 6.212, 6.256], [4.753, 11.872, 6.256], [2.594, 3.383, 6.255], [2.594, 9.043, 6.255], [2.594, 14.703, 6.255], [1.35, 1.851, 6.683], [1.35, 7.511, 6.683], [1.35, 13.171, 6.683], [1.099, 4.68, 6.681], [1.099, 10.34, 6.681], [1.099, 16.0, 6.681], [3.531, 3.849, 7.868], [3.531, 9.509, 7.868], [3.531, 15.168, 7.868], [3.816, 1.018, 7.869], [3.816, 6.678, 7.869], [3.816, 12.338, 7.869], [2.384, 2.26, 8.403], [2.384, 7.92, 8.403], [2.384, 13.58, 8.403], [0.064, 5.09, 8.404], [0.064, 10.75, 8.404], [0.064, 16.41, 8.404], [0.968, 3.421, 9.163], [0.968, 9.081, 9.163], [0.968, 14.741, 9.163], [1.481, 0.591, 9.163], [1.481, 6.251, 9.163], [1.481, 11.911, 9.163], [3.419, 2.265, 10.177], [3.415, 7.914, 10.196], [3.41, 13.573, 10.199], [3.931, 5.094, 10.18], [3.937, 10.745, 10.217], [3.925, 16.419, 10.178], [4.874, 3.403, 10.978], [4.887, 9.061, 11.03], [4.872, 14.746, 10.98], [2.477, 0.585, 10.995], [2.465, 6.214, 10.982], [2.469, 11.908, 11.035], [1.091, 1.847, 11.513], [1.08, 7.461, 11.538], [1.07, 13.164, 11.559], [1.372, 4.641, 11.479], [1.39, 10.3, 11.621], [1.356, 16.014, 11.492], [3.556, 1.026, 12.58], [3.465, 6.617, 12.619], [3.605, 12.28, 12.619], [3.834, 3.837, 12.581], [3.818, 9.421, 12.658], [3.778, 15.169, 12.56], [2.426, 4.996, 13.263], [2.536, 10.706, 13.327], [2.461, 16.427, 13.293], [0.009, 2.245, 13.251], [-0.057, 7.773, 13.245], [-0.034, 13.65, 13.307], [1.609, 3.309, 13.93], [1.494, 8.969, 14.12], [1.391, 14.883, 13.759], [0.979, 0.663, 13.977], [0.8, 6.034, 13.917], [1.214, 12.197, 14.168], [5.517, 3.256, 15.629], [7.033, 0.738, 15.6], [9.15, 5.748, 15.492], [6.182, 10.547, 15.484], [7.799, 8.331, 15.508], [4.904, 12.756, 15.715], [8.506, 15.247, 15.615], [8.035, 3.257, 15.475], [4.512, 0.652, 15.52], [6.71, 5.839, 15.623], [8.714, 10.498, 15.739], [5.246, 8.278, 15.663], [7.537, 12.878, 15.506], [5.87, 15.179, 15.594], [7.363, 4.482, 17.436], [8.729, 2.026, 17.436], [5.977, 6.932, 17.505], [8.01, 11.743, 17.525], [4.556, 9.331, 17.573], [6.644, 14.135, 17.487], [5.242, 16.577, 17.479], [6.272, 2.035, 17.462], [7.684, 16.563, 17.484], [4.895, 4.502, 17.413], [7.021, 9.316, 17.553], [8.435, 6.919, 17.471], [5.588, 11.717, 17.6], [9.103, 14.138, 17.544], [5.599, 3.244, 19.459], [6.998, 0.818, 19.459], [9.098, 5.67, 19.459], [6.299, 10.521, 19.459], [7.698, 8.095, 19.459], [4.899, 12.947, 19.459], [8.398, 15.372, 19.459], [8.048, 3.244, 19.459], [4.549, 0.818, 19.459], [6.649, 5.67, 19.459], [8.748, 10.521, 19.459], [5.249, 8.095, 19.459], [7.348, 12.947, 19.459], [5.949, 15.372, 19.459], [7.348, 4.457, 21.541], [8.748, 2.031, 21.541], [5.949, 6.882, 21.541], [8.048, 11.734, 21.541], [4.549, 9.308, 21.541], [6.649, 14.16, 21.541], [5.249, 16.585, 21.541], [6.299, 2.031, 21.541], [7.698, 16.585, 21.541], [4.899, 4.457, 21.541], [6.999, 9.308, 21.541], [8.398, 6.882, 21.541], [5.599, 11.734, 21.541], [9.098, 14.16, 21.541]]}, "structure_relaxed_by_DFT": {"cell_angstrom": [[4.898, 0.0, 0.0], [0.0, 16.98, 0.0], [0.0, 0.0, 27.041]], "elements": ["O", "O", "O", "O", "O", "O", "W", "W", "W", "W", "W", "W", "O", "O", "O", "O", "O", "O", "O", "O", "O", "O", "O", "O", "W", "W", "W", "W", "W", "W", "O", "O", "O", "O", "O", "O", "O", "O", "O", "O", "O", "O", "W", "W", "W", "W", "W", "W", "O", "O", "O", "O", "O", "O", "O", "O", "O", "O", "O", "O", "W", "W", "W", "W", "W", "W", "O", "O", "O", "O", "O", "O", "Cr", "Cr", "Cr", "Cr", "Cr", "Cr", "Cr", "Cr", "Cr", "Cr", "Cr", "Cr", "Cr", "Cr", "Cr", "Cr", "Cr", "Cr", "Cr", "Cr", "Cr", "Cr", "Cr", "Cr", "Cr", "Cr", "Cr", "Cr", "Cr", "Cr", "Cr", "Cr", "Cr", "Cr", "Cr", "Cr", "Cr", "Cr", "Cr", "Cr", "Cr", "Cr", "Cr", "Cr", "Cr", "Cr", "Cr", "Cr", "Cr", "Cr", "Cr", "Cr", "Cr", "Cr", "Cr", "Cr"], "positions_angstrom": [[3.564, 4.989, 5.501], [3.564, 10.649, 5.501], [3.564, 16.309, 5.501], [3.782, 2.159, 5.5], [3.782, 7.819, 5.5], [3.782, 13.479, 5.5], [4.753, 0.552, 6.256], [4.753, 6.212, 6.256], [4.753, 11.872, 6.256], [2.594, 3.383, 6.255], [2.594, 9.043, 6.255], [2.594, 14.703, 6.255], [1.35, 1.851, 6.683], [1.35, 7.511, 6.683], [1.35, 13.171, 6.683], [1.099, 4.68, 6.681], [1.099, 10.34, 6.681], [1.099, 16.0, 6.681], [3.531, 3.849, 7.868], [3.531, 9.509, 7.868], [3.531, 15.168, 7.868], [3.816, 1.018, 7.869], [3.816, 6.678, 7.869], [3.816, 12.338, 7.869], [2.384, 2.26, 8.403], [2.384, 7.92, 8.403], [2.384, 13.58, 8.403], [0.064, 5.09, 8.404], [0.064, 10.75, 8.404], [0.064, 16.41, 8.404], [0.968, 3.421, 9.163], [0.968, 9.081, 9.163], [0.968, 14.741, 9.163], [1.481, 0.591, 9.163], [1.481, 6.251, 9.163], [1.481, 11.911, 9.163], [3.426, 2.28, 10.189], [3.414, 7.932, 10.216], [3.413, 13.584, 10.205], [3.932, 5.11, 10.196], [3.931, 10.756, 10.226], [3.925, 16.421, 10.186], [4.869, 3.422, 10.967], [4.859, 9.074, 11.019], [4.87, 14.747, 10.98], [2.485, 0.596, 10.974], [2.468, 6.24, 10.977], [2.481, 11.908, 11.025], [1.094, 1.85, 11.511], [1.073, 7.484, 11.548], [1.083, 13.175, 11.566], [1.376, 4.656, 11.503], [1.365, 10.332, 11.621], [1.359, 16.012, 11.487], [3.571, 1.052, 12.567], [3.499, 6.669, 12.608], [3.6, 12.302, 12.625], [3.83, 3.873, 12.579], [3.779, 9.476, 12.649], [3.786, 15.197, 12.567], [2.434, 5.07, 13.198], [2.466, 10.774, 13.265], [2.458, 16.465, 13.196], [0.015, 2.297, 13.173], [-0.041, 7.87, 13.201], [-0.009, 13.665, 13.238], [1.566, 3.384, 13.938], [1.404, 9.047, 14.166], [1.368, 14.944, 13.778], [1.011, 0.705, 13.96], [0.847, 6.119, 13.934], [1.214, 12.23, 14.092], [5.52, 3.256, 15.689], [7.003, 0.83, 15.642], [9.138, 5.758, 15.492], [6.343, 10.498, 15.718], [7.797, 8.254, 15.526], [4.891, 12.805, 15.744], [8.389, 15.308, 15.671], [8.014, 3.325, 15.46], [4.487, 0.698, 15.513], [6.727, 5.867, 15.682], [8.758, 10.566, 15.807], [5.267, 8.225, 15.784], [7.413, 12.918, 15.563], [5.865, 15.21, 15.634], [7.341, 4.495, 17.688], [8.714, 2.041, 17.68], [5.955, 6.921, 17.743], [8.029, 11.751, 17.771], [4.544, 9.324, 17.79], [6.627, 14.146, 17.73], [5.221, 16.586, 17.712], [6.266, 2.046, 17.698], [7.668, 16.589, 17.711], [4.876, 4.488, 17.687], [6.997, 9.326, 17.779], [8.414, 6.924, 17.713], [5.604, 11.74, 17.796], [9.075, 14.148, 17.752], [5.582, 3.259, 19.827], [6.981, 0.834, 19.827], [9.081, 5.685, 19.827], [6.282, 10.536, 19.827], [7.681, 8.111, 19.827], [4.882, 12.962, 19.827], [8.381, 15.388, 19.827], [8.031, 3.259, 19.827], [4.532, 0.834, 19.827], [6.632, 5.685, 19.827], [8.731, 10.536, 19.827], [5.232, 8.111, 19.827], [7.331, 12.962, 19.827], [5.932, 15.388, 19.827], [7.331, 4.472, 21.91], [8.731, 2.046, 21.91], [5.932, 6.898, 21.91], [8.031, 11.749, 21.91], [4.532, 9.324, 21.91], [6.632, 14.175, 21.91], [5.232, 16.601, 21.91], [6.282, 2.046, 21.91], [7.681, 16.601, 21.91], [4.882, 4.472, 21.91], [6.982, 9.324, 21.91], [8.381, 6.898, 21.91], [5.582, 11.749, 21.91], [9.081, 14.175, 21.91]]}, "notes_on_the_results": {"warnings": ["The ceramic's top, from which the height is taken, is at its highest O, and 0.29 Å above the bare face's. Of the atoms in its outer 1 Å, 2 of 6 O have risen by 0.22 to 0.29 Å and 2 of 6 W have risen by 0.11 to 0.14 Å. The rest have kept their heights within 0.1 Å."]}, "run_times": ["search of a film's placings with PET-MAD (128 atoms): 140 s on 16 vCPUs (Intel Xeon).", "r²SCAN+rVV10 relaxation of a slab in our DFT code (128 atoms): 1,475 s on 60 vCPUs (Intel Xeon).", "r²SCAN+rVV10 relaxation of a slab in our DFT code, 6 runs (56 to 72 atoms): 50 to 1,037 s each on 16 vCPUs (AMD EPYC, Intel Xeon)."]}